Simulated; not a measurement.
{"formula": "NiP2", "space_group": "C2/c", "property": "relaxed structure and ground state", "method": {"name": "HSEsol", "program": "dft", "in_general": "The crystal is relaxed with density functional theory in a plane-wave PAW code, using HSEsol, a hybrid of PBEsol with a quarter of exact exchange at short range, with spin. DFT starts from a learned potential's guess (PET-MAD or PET-OMat) where that lies near the starting structure, and from the starting structure too where the guess goes far. A few collinear magnetic orders are tried wherever a moment survives, and the relaxation keeps the starting symmetry unless such an order lowers it. All this is at 0 K, for perfectly ordered crystals, without zero-point energy, spin–orbit coupling, a Hubbard U or long-range dispersion forces. Here r²SCAN relaxes each crystal first and searches its magnetic orders. HSEsol then relaxes it again on a coarser k-mesh, and its energy is corrected to the usual mesh by the change that r²SCAN shows between the two. In HSE06, where we tested it, that leaves an error of about 2 meV per atom in an insulator, and up to 20 in a metal. Where both functionals give a crystal no moments and a gap of over 0.15 eV, and r²SCAN shows that the coarser mesh displaces its structure, that is corrected in the same way.", "caveats": ["Elemental Ni's magnetic order and energy are in doubt, since its d orbitals have several states. In our tests in HSE06, a ferromagnet of lower symmetry lay 0.05 eV per atom below the cubic one that was compared.", "HSEsol keeps HSE06's screening length, which HSE06's authors chose partly by its agreement with 13 solids' measured band gaps, and this crystal may have been among them."]}, "notes": ["Elemental Ni's magnetic order and energy are in doubt, since its d orbitals have several states. In our tests in HSE06, a ferromagnet of lower symmetry lay 0.05 eV per atom below the cubic one that was compared."], "structure": {"cell": {"a": 6.359, "b": 5.535, "c": 5.557, "beta": 119.17}, "sites": [["Ni", "4c", 0.25, 0.25, 0], ["P", "8f", 0.1971, 0.1147, 0.3345]], "relaxed_in": "HSEsol", "starting_structure": "a measured one from the Crystallography Open Database", "before_relaxation": {"space_group": "C2/c", "cell": {"a": 6.352, "b": 5.604, "c": 5.621, "beta": 119.62}, "sites": [["Ni", "4c", 0.25, 0.25, 0], ["P", "8f", 0.1995, 0.1153, 0.3361]]}}, "values": {"volume_Å3_per_atom": 14.23, "density_g_per_cm3": 4.69, "formation_energy_eV_per_atom": -0.54, "band_gap_eV": 1.09, "least_direct_gap_eV": 1.37, "magnetic_order": "none"}, "measured": ["Measured at an unlisted temperature: a = 6.352 Å, b = 5.604 Å, c = 5.621 Å and β = 119.62° (Kristallografiya 45, 974, 2000; COD 1526196). The relaxed volume is 1.8% smaller. In the measured cell, the relaxed fractional coordinates put every atom within 0.02 Å of its measured place."], "notes_on_the_results": {"notes": ["Relaxed NiP₂: space group C2/c, 6 atoms in the primitive cell, 14.23 Å³ per atom, 4.69 g/cm³", "Neighbours: Ni has 4 P at 2.18 Å [NiP₄ square]. P has 2 Ni at 2.18 Å and 2 P at 2.21 Å. The shortest Ni–Ni distance is 3.04 Å.", "Formation energy: −0.540 eV per atom, from ferromagnetic fcc Ni (space group Fm-3m) and black P (space group Cmce; measured enthalpies start from red P or else from white P, which lies higher).", "Magnetism: no moments. No lower state with moments came from a search in r²SCAN, or from a start with high spins in HSEsol.", "r²SCAN had relaxed the crystal to 14.69 Å³ per atom.", "Band gap (HSEsol): 1.09 eV, indirect, from a point near k = (0.46, 0.4, −0.43) to a point near k = (0.49, 0, −0.61). The least direct gap is 1.37 eV, at a point near k = (0.49, 0, −0.61). On this structure r²SCAN's gap is 0.44 eV, from a point near k = (0.44, 0.19, −0.41) to a point near k = (0.49, 0, −0.61), and its least direct gap is 0.48 eV. Here k is in the reciprocal axes of the conventional cell."]}, "run_times": {"this_calculation": ["r²SCAN single point, 5 runs (6 atoms): from 5 s (96 k-points, spin-polarised) to 11 s (480 k-points) on 4 vCPUs, summing to 39 s.", "r²SCAN relaxation (6 atoms, 216 k-points, 6 steps): 9 s on 4 vCPUs (AMD EPYC).", "HSEsol single point, 3 runs (6 atoms, 100 k-points): from 24 s to 26 s (spin-polarised) on 16 vCPUs, summing to 76 s.", "HSEsol relaxation (6 atoms, 100 k-points, 6 steps): 89 s on 16 vCPUs (Intel Xeon).", "r²SCAN single point with band energies (6 atoms, 240 k-points, bands at 398 k-points): 7 s on 16 vCPUs (AMD EPYC).", "r²SCAN single point with band energies, 3 runs (6 atoms, 240 k-points): from 6 s (bands at 30 k-points) to 9 s (bands at 81 k-points) on 4 vCPUs (Intel Xeon), summing to 23 s.", "HSEsol single point with band energies (6 atoms, 175 k-points, bands at 9 k-points): 2.6 min on 16 vCPUs (AMD EPYC).", "Together these used 92 vCPU-minutes."]}}